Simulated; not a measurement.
{"formula": "Mo3Ga", "space_group": "Pm-3n", "property": "relaxed structure and ground state", "method": {"name": "revPBE+D3", "program": "dft", "in_general": "The crystal is relaxed with density functional theory in a plane-wave PAW code, using revPBE+D3, with spin. That is revPBE, a GGA functional, with the D3(BJ) correction for dispersion forces. DFT starts from a learned potential's guess (PET-MAD or PET-OMat) where that lies near the starting structure, and from the starting structure too where the guess goes far. A few collinear magnetic orders are tried wherever a moment survives, and the relaxation keeps the starting symmetry unless such an order lowers it. All this is at 0 K, for perfectly ordered crystals, without zero-point energy, spin–orbit coupling or a Hubbard U."}, "structure": {"cell": {"a": 4.888}, "sites": [["Mo", "6c", 0.25, 0, 0.5], ["Ga", "2a", 0, 0, 0]], "relaxed_in": "revPBE+D3", "starting_structure": "a measured one from the Crystallography Open Database", "before_relaxation": {"space_group": "Pm-3n", "cell": {"a": 4.945}, "sites": [["Mo", "6c", 0.25, 0, 0.5], ["Ga", "2a", 0, 0, 0]]}}, "values": {"volume_Å3_per_atom": 14.6, "density_g_per_cm3": 10.17, "formation_energy_eV_per_atom": -0.212, "band_gap_eV": 0.0, "magnetic_order": "none"}, "measured": ["Measured at 300 K: a = 4.945 Å (Routledge et al., Chemistry of Materials, 2021; COD 4003990). The relaxed volume is 3.4% smaller."], "notes_on_the_results": {"notes": ["Relaxed Mo₃Ga: space group Pm-3n, 8 atoms in the primitive cell, 14.60 Å³ per atom, 10.17 g/cm³", "Neighbours: Mo has 10 Mo (2 at 2.44 and 8 at 2.99 Å) and 4 Ga at 2.73 Å. Ga has 12 Mo at 2.73 Å [icosahedron].", "Formation energy: −0.212 eV per atom, from bcc Mo (space group Im-3m) and α-Ga (space group Cmce).", "Magnetism: no moments. No lower state came from starting with parallel spins.", "Band gap (revPBE+D3): none, so it is a metal. The density of states at the Fermi level, averaged over about 0.1 eV, is 0.44 per eV per atom."]}, "run_times": {"this_calculation": ["revPBE+D3 single point, 5 runs (8 atoms): from 3 s (7×7×7 k-mesh, light settings) to 4 s (7×7×7 k-mesh, spin-polarised, light settings) on 4 vCPUs (AMD EPYC), summing to 19 s.", "revPBE+D3 relaxation (8 atoms, 500 k-points, 5 steps): 6 s on 4 vCPUs (AMD EPYC).", "revPBE+D3 single point with band energies (8 atoms, 500 k-points, bands at 85 k-points): 6 s on 4 vCPUs (AMD EPYC).", "s-dftd3, D3 dispersion energies at several volumes (8 atoms): 1 s on 4 vCPUs (AMD EPYC).", "Together these used 2.1 vCPU-minutes."]}}